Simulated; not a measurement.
{"material": "amorphous SiO₂/largely crystalline HfO₂ with an oxide layer of 75% Ti and 25% Pm", "family": "dipole layers between amorphous silica and largely crystalline hafnia", "design": {"dopant": "Ti", "codopant": "Pm", "share": 25}, "added_cations_1e14_per_cm2": {"Pm": 1.81, "Ti": 5.44}, "method": "Learned potentials made this structure. NEP89 quenched the two films, and PET-MAD relaxed them, and then, with every mass set to 25 u, melted the middle of the stack at 5000 K, held it at 3200 K for 4.5 ps, cooled it to 1400 K in 9 ps and then to 100 K, and relaxed it. r²SCAN in our DFT code at 500 eV (PAW, Γ point, dipole correction) then relaxed it for up to 12 steps, towards 0.12 eV/Å. Atoms tagged 0 stayed where the potentials put them, and those tagged 2 moved as one body. The undoped stacks' and crystalline oxides' values were calculated beforehand in our DFT code, with the same PAW files. A threshold shift is the vacuum step of a blank, which is the same stack with a layer of HfO₂, less this stack's. The learned potential is poor for open 4f shells, so it melted La in place of Pm, and only the DFT relaxation tells the two apart. There Pm is trivalent, with its 4f electrons held in the core, so their levels are left out of the gap.", "check_against_measurements": "This method missed its check: for six elements, differences between mean shifts were 0.32 V off, where 0.25 was allowed and predicting no change gives 0.44. That supports a large change's direction, and not its size. The other quantities are unchecked. No measured shift was compared for Pm. Measured with Ti alone, in other stacks: about +0.25 V for 1 nm of its oxide (Maeng et al., Applied Physics Letters 96, 082905, 2010).", "limits": "There is no silicon channel, gate metal or fixed charge, and the layer was put at the interface by hand. The potentials have no explicit long-range electrostatics. PET-MAD's energies favour large dipoles more than r²SCAN's do, so it probably exaggerates differences between layers. The slab's free faces can set its gap. The melt's height is fixed by an assumed volume for each oxide, which the added thickness mostly repeats.", "note": "This is one small glass. Its step scatters from glass to glass by 0.6 to 1.2 V, depending on the layer, so only the mean of many is a prediction. A state's shares are as our DFT code divides it among the atoms, and another division would give other shares.", "caution": "Some of these results are doubtful; see the notes after them.", "zero_of_the_shifts": "The blank only adds HfO₂ to HfO₂, which should shift nothing, yet its vacuum step lies 0.26 ± 0.05 V from that of the stack with no layer, for an unknown cause. So the zero of these shifts is unsure by about that much, and those from the blank were mostly more negative than the measured ones. This layer's mean shift is negative from the blank and positive from the stack with no layer, so the calculation doesn't show which way it moves a threshold.", "threshold_shift_of_all_cells_V": {"mean": -0.133, "standard_error": 0.073, "cells": 127, "mean_from_the_stack_with_no_layer": 0.135}, "r2SCAN": {"vacuum_step_hafnia_less_silica_eV": -1.369, "slab_gap_eV": 3.04, "highest_filled_state_shares": {"Si": 0.01, "O": 0.92, "Hf": 0.05, "Pm": 0.01, "Ti": 0.01}, "lowest_empty_state_shares": {"Si": 0.0, "O": 0.2, "Hf": 0.05, "Pm": 0.0, "Ti": 0.75}, "threshold_shift_V": -0.236, "largest_force_left_eV_per_angstrom": 0.07, "dopants": {"Pm": {"effective_coordination_number": 5.96, "oxygen_bond_angstrom": 2.378, "share_of_its_oxygens_on_Si": 0.45, "share_of_its_oxygens_on_Hf": 0.45}, "Ti": {"effective_coordination_number": 4.68, "oxygen_bond_angstrom": 1.893, "share_of_its_oxygens_on_Si": 0.11, "share_of_its_oxygens_on_Hf": 0.81}}, "Si_O_Si_bridges": 44, "oxygens_on_one_Si": 8, "O_O_bonds": 0}, "structure_from_the_learned_potentials": {"cell_angstrom": [10.5, 10.5, 29.0], "elements": "Si Si O O Si O O Si O Si Si Si O O O O Si Si O O O O Si O O O O O Si O Si O O O O O Si O Si O Si O O O O O O O O O Si O Si Si Si Si O Si O O O O O Si Si O O O O O O Si O Hf O Hf O O O O O O O O O Hf O Hf Hf O O O O O O Hf Hf O Hf Hf O O O O O O Hf Hf O Hf Hf Hf O O Hf O Hf O O Hf O Hf O O Hf Hf O Hf O O O O O O Hf O O O O Hf O Hf O O Pm Ti O O O O Ti Ti O O Ti Ti O Pm O O O O O O Ti O O", "tags": "01100001000110100010110101011010010101101011100000010111000111101101010122212111112121121221121211112112222111212221222222221211222111221122111111111111111111111111111", "positions_angstrom": [[4.136, 7.156, 6.366], [7.612, 10.183, 12.459], [7.114, 0.916, 11.518], [8.192, 3.64, 8.685], [0.783, 10.255, 6.018], [3.46, 0.611, 9.05], [5.888, 6.121, 8.585], [4.208, 6.442, 11.766], [10.328, 5.417, 7.963], [1.398, 2.364, 6.512], [1.23, 7.497, 5.937], [7.027, 6.489, 13.209], [6.308, 9.566, 13.168], [1.045, 3.868, 6.088], [2.697, 2.936, 9.986], [9.166, 0.664, 8.883], [3.33, 0.616, 7.443], [4.938, 7.411, 8.982], [5.416, 6.606, 12.896], [4.761, 0.127, 6.904], [7.631, 3.452, 11.213], [7.331, 5.003, 13.763], [5.347, 4.935, 7.563], [0.892, 9.037, 15.137], [4.253, 4.158, 8.472], [7.371, 7.541, 14.434], [7.31, 9.97, 7.119], [1.266, 6.221, 9.902], [9.049, 7.654, 11.185], [4.71, 5.647, 6.247], [8.819, 3.7, 10.172], [0.608, 2.029, 7.893], [0.932, 1.259, 5.383], [1.116, 0.64, 10.018], [3.703, 7.352, 7.925], [4.191, 4.932, 11.102], [5.804, 9.42, 7.188], [5.233, 2.627, 10.606], [7.006, 3.534, 14.358], [8.168, 1.87, 6.738], [10.476, 1.477, 9.274], [9.794, 10.191, 6.615], [8.599, 0.222, 13.683], [6.143, 2.732, 13.212], [2.822, 6.839, 12.397], [0.265, 6.257, 5.494], [1.03, 7.616, 7.567], [5.348, 8.243, 6.12], [2.071, 10.156, 7.037], [5.714, 8.797, 8.691], [7.937, 3.423, 7.111], [10.017, 2.614, 10.313], [8.584, 0.428, 7.362], [2.581, 1.319, 10.271], [4.127, 3.719, 10.042], [0.466, 5.606, 11.188], [6.418, 3.913, 6.934], [10.377, 4.962, 6.401], [2.784, 7.264, 5.51], [4.56, 7.428, 10.523], [10.39, 6.999, 11.963], [9.548, 5.06, 10.592], [8.42, 2.756, 14.625], [0.256, 6.779, 8.732], [6.475, 2.406, 11.644], [7.798, 6.789, 11.793], [2.973, 2.084, 6.813], [9.536, 7.568, 9.581], [0.846, 8.879, 5.167], [1.166, 4.489, 12.107], [8.918, 4.305, 6.156], [9.398, 1.464, 14.455], [3.547, 0.336, 23.769], [10.166, 7.334, 22.305], [6.033, 2.084, 22.005], [6.128, 3.663, 17.794], [6.03, 5.583, 22.012], [5.471, 7.265, 16.528], [2.177, 7.45, 19.962], [3.983, 4.013, 16.99], [2.175, 0.325, 19.937], [7.371, 3.725, 19.723], [0.781, 9.082, 22.013], [7.394, 7.111, 19.658], [0.779, 5.584, 22.018], [8.578, 5.429, 19.597], [8.011, 4.994, 17.588], [2.254, 2.085, 23.397], [5.687, 8.784, 14.925], [8.795, 3.833, 23.774], [8.756, 2.089, 21.81], [4.845, 1.905, 18.104], [9.971, 0.176, 20.21], [3.509, 2.091, 21.813], [10.143, 5.398, 14.571], [10.166, 3.834, 22.302], [0.672, 0.427, 18.632], [2.499, 0.934, 15.98], [9.73, 5.19, 16.398], [3.521, 2.077, 19.681], [6.031, 9.083, 22.01], [2.49, 3.171, 14.255], [0.151, 1.935, 13.516], [3.507, 9.082, 21.816], [3.544, 3.833, 23.772], [8.753, 5.583, 21.817], [2.252, 5.582, 23.402], [3.365, 9.134, 19.721], [0.768, 3.86, 16.777], [6.151, 0.284, 18.143], [2.252, 9.082, 23.4], [8.588, 9.033, 19.7], [8.795, 0.336, 23.764], [8.794, 7.334, 23.775], [7.501, 9.082, 23.398], [7.351, 8.909, 18.044], [10.169, 0.334, 22.297], [6.354, 3.832, 23.823], [3.504, 5.583, 21.815], [7.503, 2.085, 23.394], [3.544, 7.333, 23.77], [4.919, 0.334, 22.299], [6.356, 0.336, 23.823], [1.104, 3.832, 23.829], [0.788, 7.42, 18.471], [7.501, 5.582, 23.4], [5.299, 5.64, 18.405], [2.49, 2.908, 16.227], [1.106, 0.335, 23.823], [1.104, 7.336, 23.833], [6.353, 7.334, 23.826], [2.108, 4.098, 19.757], [4.696, 0.369, 20.152], [10.282, 7.092, 16.644], [4.916, 3.833, 22.298], [8.755, 9.08, 21.815], [4.594, 3.808, 20.127], [9.922, 7.395, 20.07], [0.781, 2.086, 22.01], [4.916, 7.332, 22.299], [4.823, 9.115, 18.297], [3.56, 5.636, 19.686], [4.728, 7.399, 20.113], [9.854, 3.783, 20.209], [9.031, 9.112, 15.886], [4.04, 5.914, 16.619], [2.692, 6.335, 17.836], [6.355, 10.176, 16.112], [1.96, 2.147, 18.232], [3.697, 8.9, 15.058], [5.935, 7.538, 18.439], [8.378, 2.116, 19.631], [7.37, 1.997, 17.946], [10.448, 5.45, 18.525], [0.655, 3.647, 18.793], [1.607, 2.744, 12.798], [6.286, 3.665, 15.798], [1.375, 6.82, 14.093], [9.775, 0.78, 15.867], [9.946, 2.083, 18.521], [2.634, 1.399, 11.909], [3.207, 5.88, 15.14], [2.021, 9.222, 17.857], [8.615, 9.178, 11.594], [2.342, 9.66, 15.945], [10.021, 9.21, 18.18], [7.482, 0.361, 19.762]]}, "structure_after_r2SCAN": {"cell_angstrom": [10.5, 10.5, 29.0], "elements": "Si Si O O Si O O Si O Si Si Si O O O O Si Si O O O O Si O O O O O Si O Si O O O O O Si O Si O Si O O O O O O O O O Si O Si Si Si Si O Si O O O O O Si Si O O O O O O Si O Hf O Hf O O O O O O O O O Hf O Hf Hf O O O O O O Hf Hf O Hf Hf O O O O O O Hf Hf O Hf Hf Hf O O Hf O Hf O O Hf O Hf O O Hf Hf O Hf O O O O O O Hf O O O O Hf O Hf O O Pm Ti O O O O Ti Ti O O Ti Ti O Pm O O O O O O Ti O O", "tags": "01100001000110100010110101011010010101101011100000010111000111101101010122212111112121121221121211112112222111212221222222221211222111221122111111111111111111111111111", "positions_angstrom": [[4.136, 7.156, 6.366], [7.64, 10.158, 12.312], [7.208, 0.888, 11.34], [8.192, 3.64, 8.685], [0.783, 10.255, 6.018], [3.46, 0.611, 9.05], [5.888, 6.121, 8.585], [4.215, 6.398, 11.729], [10.328, 5.417, 7.963], [1.398, 2.364, 6.512], [1.23, 7.497, 5.937], [7.076, 6.41, 13.092], [6.306, 9.469, 12.862], [1.045, 3.868, 6.088], [2.718, 2.893, 10.058], [9.166, 0.664, 8.883], [3.33, 0.616, 7.443], [4.938, 7.411, 8.982], [5.442, 6.586, 12.871], [4.761, 0.127, 6.904], [7.677, 3.454, 11.193], [7.36, 4.933, 13.692], [5.347, 4.935, 7.563], [0.782, 8.888, 14.626], [4.253, 4.158, 8.472], [7.474, 7.517, 14.238], [7.31, 9.97, 7.119], [1.299, 6.23, 9.859], [9.08, 7.617, 11.134], [4.71, 5.647, 6.247], [8.859, 3.701, 10.147], [0.608, 2.029, 7.893], [0.932, 1.259, 5.383], [1.108, 0.601, 9.977], [3.703, 7.352, 7.925], [4.273, 4.883, 11.098], [5.804, 9.42, 7.188], [5.291, 2.588, 10.514], [6.974, 3.454, 14.263], [8.168, 1.87, 6.738], [10.482, 1.462, 9.26], [9.794, 10.191, 6.615], [8.532, 0.225, 13.603], [6.216, 2.598, 13.101], [2.807, 6.802, 12.278], [0.265, 6.257, 5.494], [1.03, 7.616, 7.567], [5.348, 8.243, 6.12], [2.071, 10.156, 7.037], [5.714, 8.797, 8.691], [7.937, 3.423, 7.111], [10.054, 2.609, 10.307], [8.584, 0.428, 7.362], [2.578, 1.251, 10.262], [4.155, 3.681, 10.032], [0.508, 5.586, 11.126], [6.418, 3.913, 6.934], [10.377, 4.962, 6.401], [2.784, 7.264, 5.51], [4.6, 7.412, 10.525], [10.423, 6.979, 11.91], [9.584, 5.064, 10.537], [8.42, 2.73, 14.69], [0.256, 6.779, 8.732], [6.543, 2.356, 11.526], [7.814, 6.728, 11.674], [2.973, 2.084, 6.813], [9.538, 7.565, 9.54], [0.846, 8.879, 5.167], [1.242, 4.456, 11.973], [8.918, 4.305, 6.156], [9.4, 1.405, 14.406], [3.524, 0.133, 23.211], [10.143, 7.13, 21.748], [6.01, 1.881, 21.448], [5.974, 3.49, 17.585], [6.007, 5.38, 21.455], [5.445, 7.075, 16.035], [2.118, 7.238, 19.44], [3.813, 3.902, 16.846], [2.124, 0.111, 19.329], [7.338, 3.584, 19.302], [0.758, 8.879, 21.455], [7.359, 6.971, 19.159], [0.756, 5.382, 21.461], [8.577, 5.294, 19.067], [7.988, 4.857, 17.143], [2.23, 1.882, 22.84], [5.599, 8.643, 14.553], [8.772, 3.63, 23.216], [8.733, 1.886, 21.252], [4.711, 1.684, 17.556], [9.962, -0.045, 19.645], [3.486, 1.888, 21.256], [10.176, 5.182, 14.086], [10.143, 3.631, 21.744], [0.567, 0.243, 18.019], [2.494, 0.77, 15.507], [9.674, 4.924, 15.868], [3.425, 1.849, 19.142], [6.008, 8.88, 21.452], [2.632, 3.043, 13.894], [0.118, 1.933, 13.464], [3.484, 8.879, 21.259], [3.521, 3.63, 23.214], [8.73, 5.38, 21.259], [2.229, 5.38, 22.844], [3.3, 8.918, 19.171], [0.752, 3.649, 16.267], [6.071, 0.108, 17.686], [2.229, 8.879, 22.843], [8.545, 8.844, 19.16], [8.772, 0.133, 23.206], [8.77, 7.131, 23.218], [7.478, 8.879, 22.84], [7.329, 8.74, 17.483], [10.146, 0.131, 21.739], [6.331, 3.629, 23.265], [3.481, 5.38, 21.258], [7.48, 1.882, 22.836], [3.521, 7.13, 23.212], [4.896, 0.131, 21.741], [6.333, 0.133, 23.265], [1.081, 3.629, 23.271], [0.757, 7.221, 17.921], [7.478, 5.379, 22.842], [5.303, 5.505, 17.94], [2.52, 2.739, 15.842], [1.083, 0.132, 23.266], [1.08, 7.133, 23.275], [6.33, 7.131, 23.268], [2.085, 3.886, 19.26], [4.661, 0.172, 19.601], [10.284, 6.872, 16.075], [4.892, 3.63, 21.74], [8.732, 8.877, 21.257], [4.619, 3.573, 19.523], [9.878, 7.171, 19.521], [0.758, 1.882, 21.452], [4.893, 7.128, 21.742], [4.782, 8.911, 17.785], [3.507, 5.438, 19.116], [4.675, 7.208, 19.584], [9.822, 3.637, 19.684], [9.05, 8.893, 15.479], [4.054, 5.692, 16.133], [2.7, 6.248, 17.302], [6.189, 10.089, 15.685], [1.857, 1.953, 17.731], [3.59, 8.63, 14.636], [5.914, 7.366, 17.936], [8.327, 1.956, 19.155], [7.256, 1.855, 17.545], [10.448, 5.259, 17.971], [0.614, 3.462, 18.288], [1.571, 2.667, 12.59], [6.042, 3.625, 15.554], [1.345, 6.688, 13.912], [9.853, 0.594, 15.737], [9.87, 1.932, 18.053], [2.619, 1.229, 11.877], [3.126, 5.504, 14.729], [1.958, 9.022, 17.294], [8.697, 9.141, 11.556], [2.258, 9.512, 15.429], [9.974, 8.967, 17.643], [7.459, 0.148, 19.262]]}, "notes_on_the_results": {"known_limit": "Where our DFT code holds a lanthanide's 4f shell in the core, it uses pslibrary's PAW files with an added f projector. That projector was set by agreement with VASP, so a repeat in VASP isn't wholly independent. "}, "run_times": ["melt and quench of 2 cells with the learned potential PET-MAD, 64 runs (167 atoms): 2,032 to 8,424 s each on 4 vCPUs (AMD EPYC, Intel Xeon).", "r²SCAN relaxation in our DFT code, 128 runs (167 atoms): 123 to 1,285 s each on 16 vCPUs (AMD EPYC, Intel Xeon).", "HSE06 single point in our DFT code, 4 runs (167 atoms): 502 to 1,219 s each on 16 vCPUs (AMD EPYC, Intel Xeon)."]}